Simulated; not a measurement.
{"formula": "Li2Se", "space_group": "Fm-3m", "property": "relaxed structure and ground state", "method": {"name": "BLYP", "program": "dft", "in_general": "The crystal is relaxed with density functional theory in a plane-wave PAW code, using BLYP, a GGA functional, with spin. DFT starts from a learned potential's guess (PET-MAD or PET-OMat) where that lies near the starting structure, and from the starting structure too where the guess goes far. A few collinear magnetic orders are tried wherever a moment survives, and the relaxation keeps the starting symmetry unless such an order lowers it. All this is at 0 K, for perfectly ordered crystals, without zero-point energy, spin–orbit coupling, a Hubbard U or long-range dispersion forces."}, "structure": {"cell": {"a": 6.074}, "sites": [["Li", "8c", 0.25, 0.25, 0.25], ["Se", "4a", 0, 0, 0]], "relaxed_in": "BLYP", "starting_structure": "a measured one from the Crystallography Open Database", "before_relaxation": {"space_group": "Fm-3m", "cell": {"a": 6.005}, "sites": [["Li", "8c", 0.25, 0.25, 0.25], ["Se", "4a", 0, 0, 0]]}}, "values": {"volume_Å3_per_atom": 18.67, "density_g_per_cm3": 2.75, "formation_energy_eV_per_atom": -1.397, "band_gap_eV": 3.25, "least_direct_gap_eV": 3.46, "magnetic_order": "none"}, "measured": ["Measured at an unlisted temperature: a = 6.005 Å (Zintl et al., Zeitschrift für Elektrochemie und angewandte physikalische Chemie 40, 588, 1934; COD 1011373). Cells that old were often given in kX units, and so may be 0.2% too short. The relaxed volume is 3.5% larger."], "notes_on_the_results": {"notes": ["Relaxed Li₂Se: space group Fm-3m, 3 atoms in the primitive cell, 18.67 Å³ per atom, 2.75 g/cm³", "Neighbours: Li has 4 Se at 2.63 Å [LiSe₄ tetrahedron]. Se has 8 Li at 2.63 Å [SeLi₈ cube]. The shortest Li–Li distance is 3.04 Å.", "Formation energy: −1.397 eV per atom, from bcc Li (space group Im-3m) and trigonal Se (space group P3_121).", "Magnetism: no moments survive from a start with parallel spins.", "Band gap (BLYP): 3.25 eV, indirect, from Γ to X. The least direct gap is 3.46 eV, at Γ."]}, "run_times": {"this_calculation": ["BLYP single point, 2 runs (3 atoms): 4 s (6×6×6 k-mesh, spin-polarised) and 5 s (9×9×9 k-mesh) on 4 vCPUs (Intel Xeon).", "BLYP relaxation (3 atoms, 6×6×6 k-mesh, 4 steps): 5 s on 4 vCPUs (Intel Xeon).", "BLYP single point with band energies, 2 runs (3 atoms, 6×6×6 k-mesh): 5 s (bands at 6 k-points) and 8 s (bands at 46 k-points) on 4 vCPUs (Intel Xeon).", "Together these used 1.8 vCPU-minutes."]}}